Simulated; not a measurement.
{"reaction": "Pt(MeCp)Me3 + H2 → PtHMe3 + MeCpH", "what": "Exchange of MeCp in trimethyl(methylcyclopentadienyl)platinum with H2, in the gas", "ligands": {"MeCp": "methylcyclopentadienyl", "Me": "methyl"}, "about": "Each species is calculated as one uncharged molecule in vacuum, in its lowest form found, whatever its form in a real solid, liquid or vapour. Molecules are chosen to fill series, and some have never been made.", "series": ["Exchange of MeCp in Pt(MeCp)Me3 with a co-reactant, in the gas"], "method": {"program": "The DFT code, in Gaussian basis sets, with all electrons and scalar relativity (X2C).", "structures": "Shapes, conformers and spins were searched with the learned potential OrbMol-v2. The lowest few of each spin were then relaxed in PBE0-D3(BJ), which also gave the harmonic vibrations. That used x2c-TZVPPall on C and H, and the energies' basis on other atoms.", "energies": "Single points on those structures, each with a search for lower electronic states, in x2c-TZVPPall (quadruple zeta from K on) with added diffuse functions, and with no counterpoise correction. Open shells are unrestricted, and so is a singlet where that lowers it. Each species has the spin that is lowest in ωB97M-V, which is the main method. ωB97M(2) is a double hybrid. Its second-order term can fail badly for a partly filled d shell, above all in the first row.", "CCSD(T)": "On restricted Hartree–Fock orbitals, in x2c-TZVPPall, plus MP2's change on going to x2c-QZVPPall with added diffuse functions. Hf to Hg instead have cc-pwCVTZ-PP and cc-pwCVQZ-PP, with core potentials. The valence is correlated, with any shells just under it, and the rest is frozen. It isn't extrapolated to a complete basis.", "thermal_terms": "An ideal gas at 1 bar, of rigid rotors with PBE0-D3(BJ)'s unscaled harmonic vibrations. The entropy of modes under about 100 cm⁻¹ is damped by Grimme's formula. Only one conformer counts, so entropies and free energies of floppy molecules are rough. All the methods share these terms, and the spin–orbit shift.", "charges_and_bond_orders": "Intrinsic charges and spin populations come from the DFT code's own form of intrinsic atomic orbitals, and bond orders are Wiberg–Mayer indices in similar orbitals.", "spin_orbit_coupling": "Its shift is that of self-consistent two-component PBE0, in a triple-zeta basis with spin–orbit core potentials on heavy atoms. A light degenerate radical has its first-order lowering instead, and a free F, Cl or Br atom has its hydride's shift plus that lowering (an atom's from the DFT code's built-in PBE atom)."}, "check_against_measurements": "This reaction counts as unchecked, as the check had too few cases like it. On 30 measured exchange enthalpies (nearly all the mean, per ligand, of replacing all of a centre's halides, methyls or hydrides with HF or water), ωB97M-V is off by a mean of 5 kJ/mol (11%), and passes the marks that were set beforehand.", "check_of_the_search": "Of 139 random reactions that were searched again, with 2.5 times the effort and other random starts, 0 of 263 species and 2 of 32 saddles came out over 4 kJ/mol lower. The largest fall in a barrier was 41 kJ/mol (13%). The reaction enthalpies moved by a mean of 0.1 kJ/mol (0.04%). That leaves out 1 whose repeat hadn't ended.", "doubts": ["Some of these results are doubtful; see the notes after them."], "products_less_reactants": {"enthalpy_at_298_K_kJ_per_mol": {"ωB97M-V": 169.9, "PBE0-D3(BJ)": 160.2, "r²SCAN-D4": 158.5, "ωB97M(2)": 194.9, "CCSD(T)": 175.3}, "agreement": "The 5 values agree on its sign. They span 36 kJ/mol, or 21% of ωB97M-V's.", "its_parts_kJ_per_mol": {"ωB97M-V electronic energy": 169.4, "spin–orbit shift": -5.6, "PBE0-D3(BJ) zero-point energy": 11.1, "heating to 298 K": -5.0}, "PBE0-D3(BJ)_entropy_at_298_K_J_per_mol_K": 77, "ωB97M-V_Gibbs_energy_at_1_bar_kJ_per_mol": {"298 K": 147, "500 K": 132, "700 K": 118}, "D3(BJ)_dispersion's_part_of_PBE0's_value_kJ_per_mol": 20.8}, "barrier": {"path": "One step, in the reactant's spin, in which one molecule of the co-reactant binds to the centre, and passes a hydrogen to the leaving ligand's donor atom. No other mechanism was searched, and one may be faster. Oxidative addition followed by reductive elimination, a common path on a centre with d electrons to spare, wasn't searched.", "search": "It's the lowest found in 16 tries with the learned potential OrbMol-v2, refined in PBE0-D3(BJ). Only the potential's own saddle, which lies close by, was followed downhill to both sides.", "check_against_measurements": "This kind of step is unchecked, as the check had no such case. A check on 9 measured activation energies (of β-hydride elimination from alkyls of B, Al and Ga, and of the decay of SiH4, Si2H6 and GeH4) missed its marks, as only 5 gave a saddle in PBE0. With ωB97M-V added for such saddles, 9 of the same cases give one, and ωB97M-V is off by a mean of 10 kJ/mol (6.3%), and most on Si2H6, whose saddle lies under its products. Its changes between like molecules are 83% off, and too few are clear for a verdict.", "from_the_separate_reactants_to_the_saddle_without_tunnelling": {"enthalpy_at_298_K_kJ_per_mol": {"ωB97M-V": 170.4, "PBE0-D3(BJ)": 142.4, "r²SCAN-D4": 133.6, "ωB97M(2)": 176.7, "CCSD(T)": 170.9}, "agreement": "The 5 values agree on its sign. They span 43 kJ/mol, or 25% of ωB97M-V's.", "its_parts_kJ_per_mol": {"ωB97M-V electronic energy": 175.4, "spin–orbit shift": -2.6, "PBE0-D3(BJ) zero-point energy": 4.3, "heating to 298 K": -6.7}, "PBE0-D3(BJ)_entropy_at_298_K_J_per_mol_K": -114, "ωB97M-V_Gibbs_energy_at_1_bar_kJ_per_mol": {"298 K": 204, "500 K": 229, "700 K": 255}, "D3(BJ)_dispersion's_part_of_PBE0's_value_kJ_per_mol": -5.5}, "saddle_in_PBE0-D3(BJ)": {"imaginary_wavenumber_cm⁻¹": 1309, "breaking": [{"bond": "H–H", "length_Å": 1.102, "order": 0.37}, {"bond": "Pt–C", "length_Å": 3.276, "order": 0.05}], "forming": [{"bond": "C–H", "length_Å": 1.362, "order": 0.4}, {"bond": "Pt–H", "length_Å": 1.74, "order": 0.29}], "moving_hydrogen's_intrinsic_charge_e": 0.21, "centre's_intrinsic_charge_e": 0.92, "atoms_Å": "Pt 0.000 0.000 0.000; C -2.910 0.189 1.493; C -2.361 1.422 0.982; C -2.094 2.643 1.779; C -2.035 1.205 -0.355; C -2.473 -0.120 -0.726; C -3.067 -0.699 0.378; H -3.410 0.093 2.447; H -1.569 3.395 1.190; H -1.487 2.413 2.659; H -3.027 3.082 2.142; H -1.676 1.967 -1.034; H -2.419 -0.544 -1.718; H -3.465 -1.702 0.432; C 1.578 0.994 0.771; H 1.215 2.002 0.983; H 2.416 1.042 0.077; H 1.881 0.504 1.694; C 0.680 0.613 -1.847; H 0.622 1.702 -1.927; H 0.031 0.171 -2.610; H 1.708 0.308 -2.049; C 1.292 -1.556 -0.130; H 0.783 -2.319 -0.724; H 2.229 -1.285 -0.615; H 1.488 -1.940 0.870; H -0.569 -0.536 1.555; H -1.622 -0.227 1.654"}}, "rates": {"method": "Transition-state theory for this one path, with no tunnelling or recrossing, for a free precursor molecule in 100 Pa of the co-reactant. It's capped where the step or its reverse would outrun the collisions of hard spheres 5 Å across. Oxidative addition followed by reductive elimination, a common path on a centre with d electrons to spare, wasn't searched. It's the forward rate alone, in the high-pressure limit, so a small molecule at a reactor's pressure can be far slower, and a surface far faster. The rates aren't checked against measurements, and an error of 10 kJ/mol changes one 8-fold at 300 °C. The methods share their entropies, whose error can be tenfold too, and isn't in the spread.", "200 °C": {"log10_of_the_rate_per_s": {"ωB97M-V": -14.9, "PBE0-D3(BJ)": -11.8, "r²SCAN-D4": -10.9, "ωB97M(2)": -15.6, "CCSD(T)": -15.0}, "spread_across_methods_in_powers_of_ten": 4.8, "in_ωB97M-V": {"set_by": "the saddle", "ΔH_kJ_per_mol": 168, "log10_of_the_prefactor_of_exp(−ΔH/RT)_per_s": 3.6}}, "300 °C": {"log10_of_the_rate_per_s": {"ωB97M-V": -11.6, "PBE0-D3(BJ)": -9.1, "r²SCAN-D4": -8.3, "ωB97M(2)": -12.2, "CCSD(T)": -11.7}, "spread_across_methods_in_powers_of_ten": 3.9, "in_ωB97M-V": {"set_by": "the saddle", "ΔH_kJ_per_mol": 167, "log10_of_the_prefactor_of_exp(−ΔH/RT)_per_s": 3.6}}, "400 °C": {"log10_of_the_rate_per_s": {"ωB97M-V": -9.3, "PBE0-D3(BJ)": -7.2, "r²SCAN-D4": -6.5, "ωB97M(2)": -9.8, "CCSD(T)": -9.4}, "spread_across_methods_in_powers_of_ten": 3.3, "in_ωB97M-V": {"set_by": "the saddle", "ΔH_kJ_per_mol": 167, "log10_of_the_prefactor_of_exp(−ΔH/RT)_per_s": 3.6}}}, "species": [{"species": "Pt(MeCp)Me3", "name": "trimethyl(methylcyclopentadienyl)platinum", "formula": "C9H16Pt", "spin": "singlet", "spins_tried": ["singlet", "triplet", "quintet"], "starts_relaxed": {"by the learned potential": 36, "by DFT, until clearly higher": 7}, "in_PBE0-D3(BJ)": {"bonds_to_the_centre": [{"ligand": "MeCp", "count": 1, "binds": "by 5 of its 5 possible donor atoms", "distances_Å": {"Pt–C": [2.305, 2.306, 2.306, 2.31, 2.331]}, "sum_of_those_bonds'_orders": 0.84, "ligand's_intrinsic_charge_e": -0.41}, {"ligand": "Me", "count": 3, "distances_Å": {"Pt–C": 2.051}, "bond_order": 0.72, "relaxed_force_constant_N_per_m": 253, "ligand's_intrinsic_charge_e": -0.2}], "angles_degrees": {"C–Pt–C": [85, 86], "C–Pt–MeCp": [128, 129]}, "centre's_charge_e": {"intrinsic": 1.02, "Bader": 0.53}, "dipole_moment_D": 1.99, "highest_filled_level_eV": -6.24, "orbital_gap_eV": 6.01, "zero_point_energy_kJ_per_mol": 584.1, "entropy_at_298_K_J_per_mol_K": 484, "strongest_harmonic_infrared_bands_[cm⁻¹,km/mol]": [[815, 83], [1473, 24], [3040, 141], [3129, 55], [3145, 80]], "atoms_Å": "Pt 0.000 0.000 0.000; C -1.848 0.809 1.115; C -1.958 1.242 -0.238; C -1.990 2.653 -0.708; C -2.054 0.085 -1.054; C -2.035 -1.066 -0.203; C -1.914 -0.617 1.128; H -1.780 1.452 1.977; H -1.656 2.732 -1.743; H -1.352 3.290 -0.095; H -3.008 3.049 -0.654; H -2.158 0.082 -2.127; H -2.102 -2.093 -0.524; H -1.858 -1.244 2.004; C 1.379 -0.517 1.428; H 1.136 0.001 2.357; H 2.390 -0.243 1.129; H 1.342 -1.595 1.596; C 1.289 1.523 -0.463; H 1.301 2.246 0.355; H 0.936 2.013 -1.373; H 2.304 1.166 -0.630; C 1.155 -1.132 -1.264; H 1.014 -0.791 -2.291; H 2.212 -1.060 -1.012; H 0.849 -2.177 -1.187"}}, {"species": "H2", "name": "hydrogen", "formula": "H2", "smiles": "[H][H]", "spin": "singlet"}, {"species": "PtHMe3", "name": "hydridotrimethylplatinum", "formula": "C3H10Pt", "spin": "singlet", "spins_tried": ["singlet", "triplet", "quintet"], "starts_relaxed": {"by the learned potential": 30, "by DFT, until clearly higher": 6}, "in_PBE0-D3(BJ)": {"bonds_to_the_centre": [{"ligand": "H", "count": 1, "distances_Å": {"Pt–H": 1.631}, "bond_order": 0.48, "relaxed_force_constant_N_per_m": 206, "ligand's_intrinsic_charge_e": -0.36}, {"ligand": "Me", "count": 2, "distances_Å": {"Pt–C": 1.989}, "bond_order": 0.93, "relaxed_force_constant_N_per_m": 283, "ligand's_intrinsic_charge_e": -0.01}, {"ligand": "Me", "count": 1, "distances_Å": {"Pt–C": 2.102}, "bond_order": 0.46, "relaxed_force_constant_N_per_m": 206, "ligand's_intrinsic_charge_e": -0.49}], "angles_degrees": {"C–Pt–C": [95, 100], "C–Pt–H": [87, 177]}, "centre's_charge_e": {"intrinsic": 0.88, "Bader": 0.48}, "dipole_moment_D": 0.62, "highest_filled_level_eV": -6.24, "orbital_gap_eV": 4.05, "zero_point_energy_kJ_per_mol": 304.8, "entropy_at_298_K_J_per_mol_K": 378, "strongest_harmonic_infrared_bands_[cm⁻¹,km/mol]": [[497, 85], [1265, 46], [1995, 613], [3057, 34], [3082, 30]], "atoms_Å": "Pt 0.000 0.000 0.000; H -0.875 -0.291 -1.345; C -1.056 -1.447 0.865; H -0.955 -1.367 1.945; H -2.096 -1.413 0.552; H -0.591 -2.370 0.498; C -1.210 1.549 0.306; H -1.119 1.878 1.340; H -2.236 1.300 0.050; H -0.836 2.317 -0.381; C 1.219 0.367 1.673; H 0.647 0.506 2.596; H 1.826 1.271 1.530; H 1.918 -0.461 1.847"}}, {"species": "MeCpH", "name": "1-methylcyclopentadiene", "formula": "C6H8", "smiles": "CC1=CC=CC1", "spin": "singlet"}], "notes_on_the_results": {"doubts": ["In PBE0-D3(BJ), PtHMe3 has a rearranged form, with 1 C–H bond formed, that is about 106 kJ/mol lower. The values are for the intact form."]}, "run_times": ["search over shapes, conformers and spins, with the learned potential OrbMol-v2, 4 runs (2 to 26 atoms): 10 to 190 s each on 4 vCPUs (AMD EPYC).", "PBE0-D3(BJ) relaxations and vibrations, in the DFT code (26 atoms): 397 s on 16 vCPUs (AMD EPYC).", "single points in four functionals, with PBE0's charges and bond orders, in the DFT code, 2 runs (26 to 28 atoms): 122 to 266 s each on 16 vCPUs (AMD EPYC).", "PBE0-D3(BJ) relaxations and vibrations, in the DFT code, 2 runs (2 to 14 atoms): 3 to 38 s each on 4 vCPUs (AMD EPYC).", "single points in four functionals, with PBE0's charges and bond orders, in the DFT code, 2 runs (2 to 14 atoms): 10 to 54 s each on 4 vCPUs (AMD EPYC).", "PBE0-D3(BJ) relaxations and vibrations, in the DFT code (14 atoms): 242 s on 8 vCPUs (AMD EPYC).", "single points in four functionals, with PBE0's charges and bond orders, in the DFT code (14 atoms): 187 s on 8 vCPUs (Intel Xeon).", "PBE0 single points without and with spin–orbit coupling, in the DFT code, 2 runs (26 to 28 atoms): 18 to 22 s each on 8 vCPUs (AMD EPYC).", "CCSD(T) in a triple-zeta basis, and MP2 in a quadruple-zeta one, in the DFT code (26 atoms): 40 s on one H200.", "PBE0 single points without and with spin–orbit coupling, in the DFT code, 3 runs (2 to 14 atoms): 3 to 8 s each on 4 vCPUs (AMD EPYC).", "CCSD(T) in a triple-zeta basis, and MP2 in a quadruple-zeta one, in the DFT code (2 atoms): 3 s on 4 vCPUs (AMD EPYC).", "CCSD(T) in a triple-zeta basis, and MP2 in a quadruple-zeta one, in the DFT code, 2 runs (14 atoms): 27 to 59 s each on 16 vCPUs (AMD EPYC).", "search for the saddle point, with the learned potential OrbMol-v2 (28 atoms): 479 s on 4 vCPUs (AMD EPYC).", "PBE0-D3(BJ) saddle search and vibrations, in the DFT code (28 atoms): 288 s on 16 vCPUs (AMD EPYC).", "CCSD(T) in a triple-zeta basis, and MP2 in a quadruple-zeta one, in the DFT code (28 atoms): 61 s on one H100."]}